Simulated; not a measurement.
{"formula": "BeH2", "space_group": "Ibam", "property": "relaxed structure and ground state", "method": {"name": "MS2", "program": "VASP 6.6.1", "in_general": "The crystal is relaxed with density functional theory in VASP, a plane-wave PAW code, using MS2, a meta-GGA functional, with spin. DFT starts from a learned potential's guess (PET-MAD or PET-OMat) where that lies near the starting structure, and from the starting structure too where the guess goes far. A few collinear magnetic orders are tried wherever a moment survives, and the relaxation keeps the starting symmetry unless such an order lowers it. All this is at 0 K, for perfectly ordered crystals, without zero-point energy, spin–orbit coupling, a Hubbard U or long-range dispersion forces. VASP gives the energies, forces and stresses, and our own optimiser moves the atoms and the cell, with the stress corrected for the finite cutoff. In our tests, runs on one structure settled in states up to 0.17 eV per atom apart, and volumes were up to 8% too small."}, "values": {"volume_Å3_per_atom": 7.66, "density_g_per_cm3": 0.8, "formation_energy_eV_per_atom": -0.166, "band_gap_eV": 5.98, "least_direct_gap_eV": 5.98, "magnetic_order": "none"}, "structure": {"cell": {"a": 4.083, "b": 8.888, "c": 7.599}, "sites": [["Be", "4a", 0, 0, 0.25], ["Be", "8j", 0.1192, 0.168, 0], ["H", "8j", 0.2279, 0.8124, 0], ["H", "16k", 0.227, 0.0885, 0.152]], "relaxed_in": "MS2", "starting_structure": "a measured one from the Crystallography Open Database", "before_relaxation": {"space_group": "Ibam", "cell": {"a": 4.16, "b": 9.082, "c": 7.707}, "sites": [["Be", "4a", 0, 0, 0.25], ["Be", "8j", 0.1253, 0.1699, 0], ["H", "8j", 0.2177, 0.8055, 0], ["H", "16k", 0.1949, 0.0895, 0.1515]]}}, "measured": ["Measured at an unlisted temperature: a = 4.160 Å, b = 9.082 Å and c = 7.707 Å (Smith et al., Solid State Communications 67, 491, 1988; COD 1540992). The relaxed volume is 5.3% smaller. In the measured cell, the relaxed fractional coordinates put every atom but H within 0.04 Å of its measured place, and every H within 0.14 Å. A measured place of H is often rough, above all where it was found with X-rays, which hardly see H and put it too near the atom that it is bonded to."], "notes_on_the_results": {"notes": ["Relaxed BeH₂: space group Ibam, 18 atoms in the primitive cell, 7.66 Å³ per atom, 0.80 g/cm³", "Neighbours: Be1 has 4 H at 1.43 Å [BeH₄ tetrahedron, angles 99 to 117°]. Be2 has 4 H (2 at 1.42 and 2 at 1.43 Å) [BeH₄ tetrahedron]. H1 has 2 Be at 1.43 Å (123° apart). H2 has 2 Be at 1.42 and 1.43 Å (120° apart). The shortest Be–Be distance is 2.47 Å.", "Formation energy: −0.166 eV per atom, from hcp Be (space group P6_3/mmc) and H₂ molecules.", "Magnetism: no moments survive from a start with parallel spins.", "Band gap (MS2): 5.98 eV, direct, at the zone-boundary point k = (0, 1, 0). Here k is in the reciprocal axes of the conventional cell."]}, "run_times": {"this_calculation": ["VASP, MS2 single point, 2 runs (18 atoms): 65 s (45 k-points, spin-polarised, light settings) and 82 s (144 k-points) on 4 vCPUs (AMD EPYC).", "The learned potential PET-OMat, finite-difference Hessian to precondition DFT's relaxation (18 atoms): 10 s on 4 vCPUs (AMD EPYC).", "VASP, MS2 relaxation (18 atoms, 45 k-points, 3 steps): 1.8 min on 4 vCPUs (AMD EPYC).", "VASP, MS2 single point with band energies (18 atoms, 81 k-points, bands at 124 k-points): 2.7 min on 4 vCPUs (Intel Xeon).", "Together these used 28 vCPU-minutes."]}}